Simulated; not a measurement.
{"material": "amorphous Ge₂₅As₁₇Se₄₄Te₁₄", "nominal_atomic_percent": {"As": 17.0, "Ge": 25.0, "Se": 44.0, "Te": 14.0}, "how_its_cells_were_made": "A learned potential (a NEP) cooled 6 melts of about 100 atoms (starting temperature 1200 K) at 0.7 K/ps, under 0.3 GPa, and another, PET-MAD, annealed them. VASP, in r²SCAN+rVV10 without spin, then relaxed each glass's atoms and volume at 0 K. The melts were cooled under a load, which was chosen to bring six trial glasses near their measured densities. So fast a quench leaves more disorder than a real glass has, and the composition may really crystallise or unmix.", "cell": "Number 6 of 6. One cell's values scatter about the glass's.", "atoms_in_the_cell": {"As": 18, "Ge": 26, "Se": 45, "Te": 14}, "structure": {"method": "A learned potential's quench, last relaxed in r²SCAN+rVV10 by our DFT code.", "cubic_cell_side_angstrom": 14.537, "positions_angstrom": {"As": [[9.1, 5.0, 5.7], [13.12, 11.07, 2.45], [7.15, 13.67, 10.52], [11.92, 1.0, 7.24], [13.24, 2.96, 6.42], [13.2, 2.66, 10.26], [0.96, 9.32, 7.73], [0.39, 12.49, 10.34], [2.53, 7.28, 7.29], [8.77, 6.47, 3.68], [2.7, 0.96, 3.8], [3.92, 10.76, 10.08], [2.6, 3.95, 10.0], [7.82, 11.45, 9.6], [6.22, 14.01, 2.65], [10.31, 8.26, 4.51], [5.22, 14.07, 8.92], [10.07, 11.97, 10.49]], "Ge": [[10.77, 10.61, 1.79], [3.93, 9.84, 5.78], [9.11, 11.62, 5.13], [5.52, 5.08, 11.85], [0.56, 2.29, 14.44], [2.1, 3.92, 7.56], [9.51, 3.85, 12.11], [4.53, 1.27, 2.11], [3.69, 6.11, 14.24], [10.1, 10.69, 12.66], [6.84, 7.92, 6.15], [13.55, 2.46, 4.02], [3.21, 13.25, 0.69], [4.86, 9.87, 2.18], [11.07, 2.21, 1.39], [11.68, 14.33, 5.08], [13.26, 14.33, 12.77], [5.07, 1.88, 6.29], [8.47, 0.66, 5.63], [10.04, 7.29, 11.53], [11.74, 2.82, 12.31], [3.87, 12.62, 11.72], [7.44, 2.45, 0.58], [7.17, 9.74, 11.25], [1.85, 7.89, 1.56], [12.66, 7.75, 0.29]], "Se": [[3.64, 0.88, 14.47], [11.65, 3.63, 3.35], [9.16, 3.83, 1.29], [7.53, 5.96, 7.25], [5.58, 3.36, 1.78], [6.59, 7.37, 3.86], [6.07, 13.03, 12.54], [4.88, 9.19, 11.66], [5.9, 1.81, 8.53], [7.82, 0.15, 1.01], [3.43, 0.05, 10.43], [2.9, 7.9, 4.96], [5.83, 6.83, 13.64], [9.83, 0.36, 3.74], [8.07, 9.74, 13.42], [1.78, 7.51, 13.74], [11.02, 0.56, 12.55], [9.62, 1.59, 7.49], [8.32, 8.01, 10.05], [3.62, 4.02, 13.18], [2.19, 11.13, 6.8], [14.1, 0.05, 0.39], [8.64, 11.18, 2.85], [13.56, 0.07, 3.74], [5.37, 12.24, 1.08], [6.9, 2.21, 4.77], [3.86, 3.88, 5.87], [3.54, 6.27, 2.07], [13.35, 12.03, 12.07], [2.38, 10.08, 2.28], [11.44, 6.04, 10.06], [0.12, 0.95, 11.19], [2.07, 13.36, 2.79], [13.83, 9.96, 0.51], [2.31, 12.01, 13.42], [10.47, 8.32, 1.31], [9.35, 5.92, 13.32], [7.57, 13.06, 6.23], [5.27, 11.07, 4.36], [0.73, 5.72, 6.75], [11.65, 8.87, 12.36], [4.11, 14.38, 5.7], [5.27, 9.0, 7.59], [10.71, 12.13, 14.43], [11.45, 11.97, 5.47]], "Te": [[1.03, 3.17, 2.5], [11.64, 10.37, 9.12], [14.16, 7.05, 2.81], [13.33, 12.32, 8.27], [13.68, 9.26, 4.32], [1.46, 9.82, 10.35], [12.77, 3.86, 14.43], [11.39, 6.37, 5.93], [3.58, 6.34, 10.23], [7.45, 2.32, 12.49], [9.0, 9.41, 6.59], [0.77, 1.67, 7.31], [0.22, 4.73, 10.76], [9.63, 4.33, 9.55]]}}, "density": {"method": "The volume that VASP's r²SCAN+rVV10 gave after the learned potential's quench.", "known_error": "It was about 4% under the measured density in 32 chalcogenide glasses and films.", "g_per_cm3": 4.64}, "thermal_conductivity": {"method": "Calculated by the harmonic theory of Allen and Feldman, in r²SCAN+rVV10 without spin, by our plane-wave PAW DFT code. That relaxed the cell's atoms again at its volume, to 0.003 eV/Å, and found its force constants by perturbation theory, at 300 eV and Γ. They were interpolated to 4×4×4 wavevectors, with the long-ranged forces of the Born charges. A mode's diffusivity sums its couplings to the others by the heat flux, and we gave that sum's delta function a Gaussian's standard deviation of 0.38 meV, which is four spacings of the lower half of the modes. The modes have Bose–Einstein statistics, and the structure is frozen at every temperature. Anharmonicity, the long free paths of sound waves, any electrons' heat and a film's interfaces are left out.", "known_error": "It usually reads low, and it failed its check on changes. For about 35 chalcogenide glasses and films at room temperature, it gave a median of about 0.75 of the measured value, and 0.6 to 1.15 for eight in ten. Most bulk selenides read about 0.7, as did Ge₂Sb₂Te₅, the best-measured film, while one laboratory's films and two Te-rich glasses mostly read high. It followed the changes among bulk Ge–Ga–Se glasses, but among like tellurides it did worse than assuming none. Other temperatures are unchecked, and many such glasses soften or crystallise below 600 K.", "at_300_k_w_per_m_k": 0.132, "along_x_y_and_z_at_300_k_w_per_m_k": [0.144, 0.118, 0.135], "by_temperature_w_per_m_k": {"100 K": 0.121, "150 K": 0.127, "200 K": 0.13, "250 K": 0.132, "300 K": 0.132, "400 K": 0.133, "500 K": 0.134, "600 K": 0.134}}, "dielectric_response": {"method": "Perturbation theory in r²SCAN+rVV10 by our DFT code, on one shifted k-point, with the ions' part from the harmonic modes at Γ. One soft mode can dominate that part in a cell.", "known_error": "These weren't checked against measurements, and defect levels in a quenched cell's gap can inflate them. In 99 chalcogenide cells the electronic constant was a median 6% above that of a method in VASP, and the static one 9%.", "electronic_dielectric_constant": 8.67, "static_dielectric_constant": 12.7, "mean_born_charges_e": {"As": 0.93, "Ge": 2.23, "Se": -1.41, "Te": -0.8}}, "run_times": ["r²SCAN+rVV10 relaxation, perturbation theory with a field and Allen–Feldman sums in our DFT code (103 atoms): 1,216 s on 16 vCPUs (AMD EPYC)."]}